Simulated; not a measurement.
{"formula": "ScPd4Ga", "space_group": "C2/m", "property": "plasma frequency and Fermi velocity", "method": {"name": "r²SCAN", "program": "The DFT code and BoltzTraP2 26.3.1", "known_error": "In our tests on 28 metals, its plasma frequencies missed the measured ones by 13% in the median and were mostly too high, most of all in the magnets Fe and FeSn, at 1.7 and 2.6 times the measured."}, "notes": ["BoltzTraP2 interpolated the bands from 614 irreducible k-points. The sums over the Fermi surface are at 300 K, without spin–orbit coupling. The plasma frequency is Drude's, unscreened. All electrons are taken to have one mean free path λ, which isn't calculated. Correlations that make electrons heavier are left out."], "structure": {"cell": {"a": 9.594, "b": 3.486, "c": 5.865, "beta": 108.6}, "sites": [["Sc", "2a", 0, 0, 0], ["Pd", "4i", 0.3368, 0, 0.1804], ["Pd", "4i", 0.3487, 0, 0.6617], ["Ga", "2c", 0, 0, 0.5]], "relaxed_in": "r²SCAN", "starting_structure": "a calculated one from the Alexandria database"}, "values": {"plasma_frequency_eV": 4.83, "rms_fermi_velocity_1e5_m_per_s": 6.46, "resistivity_times_mean_free_path_1e-16_ohm_m2": 14.2, "lowest_plasma_frequency_eV": 4.61, "highest_plasma_frequency_eV": 5.18, "resistivity_times_mean_free_path_along_best_axis_1e-16_ohm_m2": 12.5, "resistivity_times_mean_free_path_along_worst_axis_1e-16_ohm_m2": 16.3}, "ground_state": {"method": "r²SCAN", "program": "dft", "energy_above_hull_meV_per_atom": 78, "magnetic_order": "none"}, "notes_on_the_results": {"notes": ["The plasma frequency is 5.18 eV at 16° from a, 4.70 at 16° from the normal to the ab plane and 4.61 along b, with a root mean square of 4.83. On their own k-mesh, these sums have 0.33 states per eV and atom at the Fermi level.", "The resistivity times λ is 12.5 × 10⁻¹⁶ Ω m² at 7° from a, 14.3 along b and 16.3 at 7° from the normal to the ab plane, with a harmonic mean of 14.2."]}, "run_times": {"this_property": ["r²SCAN single point with band energies (6 atoms, 525 k-points, bands at 214 k-points): 19 s on 4 vCPUs (AMD EPYC).", "r²SCAN single point with band energies, 2 runs (6 atoms, 525 k-points): 8 s (bands at 614 k-points) and 10 s (bands at 320 k-points) on 16 vCPUs (AMD EPYC).", "BoltzTraP2, band interpolation and Boltzmann transport, 2 runs (6 atoms, 3 bands): 5 s (214 irreducible k-points) and 6 s (614 irreducible k-points) on 4 vCPUs (AMD EPYC).", "Together these used 6.8 vCPU-minutes."]}}